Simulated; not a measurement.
{"formula": "LaPdAuSn", "space_group": "P-3m1", "property": "relaxed structure and formation energy", "method": {"name": "r²SCAN", "program": "dft", "known_error": "On alloys and other crystals with few anions or none in our tests, it missed measured formation enthalpies by 0.05 eV per atom and volumes by 1.5% on average. Its competing phases and elements may have used any of our builds. Put on one zero, their energies agreed within 0.13 meV per atom in nine of ten, but about one magnetic run in fifty ended in another state."}, "notes": ["A learned potential took the relaxation's first steps, and DFT finished it. No distortion of lower symmetry was looked for, except any that an order of spins or orbitals brings, so the crystal may be unstable against one.", "The values with spin–orbit coupling rest on a further run, with no atom moved. All the others leave it out.", "The hull is built from a list of measured and predicted phases of these elements, in the same method. Most of those were relaxed by a learned potential and then loosely by DFT, which in a few left the potential's cell as it was.", "In our tests the cohesive energies of 22 transition metals missed by 0.4 eV per atom on average, and a compound carries its elements' errors in proportion.", "The states at the Fermi level are averaged over about 0.1 eV.", "A label such as Sn1 counts that element's sites, in the structure's order.", "The formation energy is relative to double hcp La, fcc Pd (ferromagnetic in r²SCAN, unlike the real metal; the moments lower that metal by about 10 meV per Pd atom), fcc Au and grey Sn.", "Our list of phases has no other structure of this formula, so none was compared.", "r²SCAN puts grey tin, the reference for Sn, about 0.1 eV per atom too far below white tin, the metal (against the real difference in Mehl et al., arXiv:2010.07168). So a metal's formation energy can be about 0.1 eV too high for each Sn atom, as our fit to measured intermetallics also finds, with a wide scatter. That changes its energy above the hull only where elemental Sn is a competing phase."], "structure": {"cell": {"a": 4.715, "c": 9.632}, "sites": [["La", "2d", "1/3", "2/3", 0.2457], ["Pd", "2d", "1/3", "2/3", 0.9318], ["Au", "2d", "1/3", "2/3", 0.606], ["Sn", "1a", 0, 0, 0], ["Sn", "1b", 0, 0, 0.5]], "relaxed_in": "r²SCAN", "before_relaxation": {"source": "a calculated one from the Open Quantum Materials Database", "space_group": "P-3m1", "cell": {"a": 4.766, "c": 9.538}, "sites": [["La", "2d", "1/3", "2/3", 0.2462], ["Pd", "2d", "1/3", "2/3", 0.9292], ["Au", "2d", "1/3", "2/3", 0.6068], ["Sn", "1a", 0, 0, 0], ["Sn", "1b", 0, 0, 0.5]]}}, "values": {"formation_energy_eV_per_atom": -0.819, "energy_above_hull_meV_per_atom": 51, "cohesive_energy_eV_per_atom": 4.5, "band_gap_eV": 0.0, "states_at_fermi_level_per_eV_per_atom": 0.65, "unenhanced_sommerfeld_coefficient_mJ_per_K2_per_mol_of_atoms": 1.54, "density_g_per_cm3": 10.05, "volume_Å3_per_atom": 23.18, "magnetic_order": "none", "formation_energy_with_spin_orbit_eV_per_atom": -0.822, "band_gap_with_spin_orbit_eV": 0.0, "states_at_fermi_level_with_spin_orbit_per_eV_per_atom": 0.65, "dimensions_of_bonding": 3, "is_polar": false, "nearest_neighbours_Å": {"Pd–Sn": 2.8, "Au–Sn": 2.91, "La–Pd": 3.02}, "neighbours": {"La": "4 Pd (1 at 3.02 and 3 at 3.21 Å), 4 Au (3 at 3.07 and 1 at 3.47 Å) and 6 Sn (3 at 3.61 and 3 at 3.66 Å)", "Pd": "3 Sn at 2.80 Å, 3 Pd at 3.02 Å, 4 La (1 at 3.02 and 3 at 3.21 Å) and 1 Au at 3.14 Å", "Au": "3 Sn at 2.91 Å, 4 La (3 at 3.07 and 1 at 3.47 Å), 1 Pd at 3.14 Å and 3 Au at 3.40 Å", "Sn1": "6 Pd at 2.80 Å and 6 La at 3.61 Å [distorted icosahedron]", "Sn2": "6 Au at 2.91 Å and 6 La at 3.66 Å"}, "lowest_mixture_of_other_formulas": [{"formula": "LaPd2Sn2", "space_group": "P4/nmm", "share_of_atoms": 0.625, "formation_energy_eV_per_atom": -0.861, "structure_is_by_analogy": true}, {"formula": "LaAu2", "space_group": "Imma", "share_of_atoms": 0.375, "formation_energy_eV_per_atom": -0.883, "structure_is_from": "the Materials Project"}], "energy_above_that_mixture_meV_per_atom": 51}, "notes_on_the_results": {"notes": ["No lower state came from starting with parallel or opposed spins."]}, "run_times": {"relaxation_and_ground_state": ["The learned potential PET-MAD, first guess at the structure, which DFT may not use (8 atoms): 16 s on 4 vCPUs (AMD EPYC).", "r²SCAN single point, 8 runs (8 atoms): from 9 s (243 k-points, light settings) to 20 s (243 k-points, spin-polarised, light settings) on 4 vCPUs (AMD EPYC), summing to 2.0 min.", "r²SCAN single point, 4 runs (16 atoms, 128 k-points, spin-polarised, light settings): 13 to 22 s each on 16 vCPUs (AMD EPYC), summing to 67 s.", "r²SCAN relaxation, 2 runs (8 atoms, 5 steps): 9 s (243 k-points) and 15 s (540 k-points) on 16 vCPUs (AMD EPYC).", "r²SCAN single point with band energies (8 atoms, 300 k-points, bands at 153 k-points): 10 s on 16 vCPUs (AMD EPYC).", "r²SCAN single point with density of states (8 atoms, 108 k-points, 864-point k-mesh for the density of states): 17 s on 4 vCPUs (AMD EPYC).", "r²SCAN+SOC single point with density of states (8 atoms, 108 k-points, 864-point k-mesh for the density of states): 25 s on 16 vCPUs (AMD EPYC).", "Together these used 44 vCPU-minutes."]}}